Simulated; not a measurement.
{"formula": "CeB6", "space_group": "Pm-3m", "property": "the elastic constants, and the bulk, shear and Young's moduli", "method": {"name": "small strains, starting from the crystal as relaxed in LDA", "program": "our DFT code", "run_in": "LDA", "as_run": ["Our DFT code strained the relaxed crystal, in LDA."], "in_general": "The cell is strained slightly along each independent direction, its atoms are relaxed, and the elastic constants are read from the stresses, in the ground state's own method and magnetic order. The moduli are Hill's means for a dense polycrystal at 0 K. They say how a perfect crystal gives at first, and nothing of when it yields or breaks. Our DFT code, VASP or ABINIT gives the forces and stresses, and our own scripts fit the constants to them. Outside our DFT code they also relax the atoms, and they correct VASP's stress for its cutoff."}, "notes": ["Our DFT code strained the relaxed crystal, in LDA."], "caution": "Some of these results are doubtful; see the notes after them.", "structure": {"cell": {"a": 4.057}, "sites": [["Ce", "1a", 0, 0, 0], ["B", "6f", 0.1986, 0.5, 0.5]], "relaxed_in": "LDA", "starting_structure": "a measured one from the Crystallography Open Database"}, "values": {"bulk_modulus_in_GPa": 188, "shear_modulus_in_GPa": 128, "Young's_modulus_in_GPa": 314}, "notes_on_the_results": {"notes": ["Elastic constants in GPa (atoms relaxed under strains of about 2%): C₁₁ = 525, C₁₂ = 19.6, C₄₄ = 78.6.", "A polycrystal, by Hill's mean: bulk modulus 188 GPa, shear modulus 128 GPa, Young's modulus 314 GPa, Poisson's ratio 0.22. The crystal is so anisotropic that the mean is only a rough guide, since Reuss's and Voigt's bounds put the shear modulus between 108 and 148 GPa."]}, "run_times": {"this_calculation": ["Our DFT code, LDA relaxation in a fixed cell for the elastic constants, 3 runs (7 atoms, 17×17×17 k-mesh, spin-polarised): from 11 s (2 steps) to 1.8 min (5 steps) on 16 vCPUs, summing to 3.5 min."]}}